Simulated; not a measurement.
{"material": "I4₁/amd Sn(100) on C2/m TaTe₂(20-1)", "family": "joints between two conductors", "design": {"substrate": "TaTe2", "film": "Sn", "fit": 1}, "method": "One abrupt interface between two stoichiometric slabs in vacuum, at 0 K, with the film strained to the substrate. Indices are on the axes of each space group's standard setting. Each crystal was relaxed beforehand in r²SCAN+rVV10 in VASP. The learned potential PET-MAD ranked its faces and endings, and with D3 chose the arrangement, and but for magnetic metals and some other magnets set the film's thinning and inner displacements and each slab's far face, which DFT holds as they are. r²SCAN+rVV10 in our DFT code (PAW, 480 eV, dipole correction) relaxed up to 6 Å on each side of the interface, and the same atoms of each slab alone, for up to three pairs of endings. The values are those of the pair with the highest work of separation less the cost of its two cuts, which is the potential's less what the bare slabs gain in DFT.", "check_against_measurements": {"summary": "The works were compared with published values for 30 pairs. The 6 pairs of solid elements, whose values rest on estimated surface energies, were 0.27 J/m² off (root mean square), but the 24 of a metal on a carbide, nitride or boride, mostly measured as liquid drops and then raised by 28% (the median by which the solid metals' calculated surface energies exceed their liquids' measured surface tensions), were 1.3 J/m² too high on average, and their differences hardly beat predicting none (1.15 against 1.26 J/m²). The work functions of 41 faces, nearly all of elements, were 0.31 eV off, and 0.11 eV too low on average. Works between other compounds, and the distance, are unchecked. About a fifth of the library was added after this comparison: most of its magnets, ordered alloys and semimetals, every crystal of over 24 atoms, and those with Pr, Nd or a noble gas.", "properties": {"work of separation": {"bar": "missed, with an error in a change of 1.18 J/m², against a bar of 0.45 and 1.44 for predicting no change", "least_change_taken_as_resolved": "1.45 J/m²"}, "contact potential": {"bar": "missed, with an error in a change of 0.41 eV, against a bar of 0.30 and 0.82 for predicting no change", "least_change_taken_as_resolved": "0.45 eV"}}}, "warnings": ["Nothing tests how far the two crystals would react in time, or whether this interface could be grown. Other faces, endings or oxygen contents can give very different values."], "caution": "Some of these results are doubtful; see the notes after them.", "substrate": {"formula": "TaTe2", "space_group": "C2/m", "lattice_lengths_A": [14.91, 3.671, 9.456], "face": "(20-1)", "cells_in_the_ending": 1, "outer_planes_before_relaxing": "Te₂, Te at 0.6 Å, Ta₃ at 2.0 Å", "on_the_relaxed_bare_face": "each element's outermost atom lies at a depth of 0.0 Å for Te and 1.9 Å for Ta", "bare_work_function_eV": 4.97}, "film": {"formula": "Sn", "space_group": "I4_1/amd", "lattice_lengths_A": [5.836, 5.836, 3.185], "face": "(100)", "cells_in_the_ending": 1, "outer_planes_before_relaxing": "Sn₂, Sn₂ at 2.9 Å", "note": "The lattice lengths are the unstrained crystal's, and the bare levels the strained film's.", "bare_work_function_eV": 4.09}, "fit": "6 cells of Sn(100) on 3 of TaTe₂(20-1), with [013] along [010], in 106.6 Å² and 102 atoms; the film is strained by +0.2% and −4.7% in the plane and +2.2% along its normal", "values": {"work_of_separation_J_per_m2": 0.56, "shortest_distance_across_A": 3.29, "contact_potential_eV": -0.87}, "standard_errors": {}, "definitions": {"work_of_separation_J_per_m2": "The energy to part the interface into two relaxed slabs, with the film still strained.", "shortest_distance_across_A": "The shortest distance between an atom of the substrate and one of the film.", "contact_potential_eV": "The film's work function less the substrate's, on the bare faces that join."}, "search": ["the learned potential PET-MAD, with D3's dispersion, relaxed 32 placings, and has a work of separation of 0.52 J/m² for this one", "TaTe₂ ends, before relaxing and in one cell of its face, in Te₂, Te at 0.6 Å, Ta₃ at 2.0 Å", "Sn ends, before relaxing and in one cell of its face, in Sn₂, Sn₂ at 2.9 Å"], "other_endings": [], "bonding": "shortest distance across 3.29 Å (Sn–Te, the film's atom first); contacts within 1.17 times their covalent radii and 0.7 Å of both atoms' shortest: none", "structure": {"cell_A": [[-11.013, 0.0, 0.0], [-5.506, -9.676, 0.0], [0.0, 0.0, 35.84]], "symbols": "Te Te Te Ta Ta Ta Te Te Te Te Te Te Ta Ta Ta Te Te Te Te Te Te Ta Ta Ta Te Te Te Te Te Te Ta Ta Ta Te Te Te Te Te Te Ta Ta Ta Te Te Te Te Te Te Ta Ta Ta Te Te Te Sn Sn Sn Sn Sn Sn Sn Sn Sn Sn Sn Sn Sn Sn Sn Sn Sn Sn Sn Sn Sn Sn Sn Sn Sn Sn Sn Sn Sn Sn Sn Sn Sn Sn Sn Sn Sn Sn Sn Sn Sn Sn Sn Sn Sn Sn Sn Sn", "substrate_atoms": 54, "positions_from_the_learned_potential_A": [[-9.18, -1.12, 6.55], [-11.02, -4.2, 6.59], [-9.19, -7.53, 7.05], [-11.02, -0.44, 8.46], [-9.19, -3.22, 8.52], [-11.02, -5.98, 8.58], [-11.02, -8.56, 9.96], [-11.02, -2.24, 10.44], [-9.18, -5.3, 10.49], [-9.15, -7.52, 13.5], [-9.23, -0.97, 13.33], [-10.98, -4.31, 13.74], [-11.23, -6.79, 15.28], [-13.13, -9.65, 15.32], [-9.22, -2.74, 15.34], [-9.17, -5.33, 16.69], [-10.97, -8.74, 17.04], [-10.96, -2.02, 17.32], [-5.51, -1.12, 6.55], [-7.35, -4.2, 6.59], [-5.52, -7.53, 7.05], [-7.35, -0.44, 8.46], [-5.52, -3.22, 8.52], [-7.35, -5.98, 8.58], [-7.35, -8.56, 9.96], [-7.35, -2.24, 10.44], [-5.51, -5.3, 10.49], [-5.45, -7.56, 13.31], [-5.46, -0.89, 13.63], [-7.42, -4.34, 13.75], [-7.13, -6.85, 15.3], [-8.76, -9.56, 15.33], [-5.8, -2.89, 15.34], [-5.48, -5.34, 16.94], [-7.26, -8.58, 17.35], [-7.43, -2.01, 17.29], [-1.84, -1.12, 6.55], [-3.68, -4.2, 6.59], [-12.86, -7.53, 7.05], [-3.68, -0.44, 8.46], [-1.84, -3.22, 8.52], [-3.68, -5.98, 8.58], [-14.69, -8.56, 9.96], [-3.68, -2.24, 10.44], [-12.86, -5.3, 10.49], [-12.91, -7.6, 13.33], [-1.76, -0.97, 13.33], [-3.67, -4.23, 13.98], [-14.71, -6.83, 15.29], [-5.5, -9.61, 15.32], [-1.58, -2.76, 15.33], [-12.88, -5.29, 16.88], [-14.71, -8.6, 17.29], [-3.64, -2.08, 17.05], [-11.41, -6.27, 29.28], [-11.59, -9.61, 29.29], [-11.4, -9.49, 26.3], [-11.6, -6.4, 26.3], [-11.41, -6.29, 23.3], [-11.58, -9.61, 23.32], [-11.44, -9.48, 20.32], [-11.66, -6.38, 20.34], [-8.66, -4.65, 29.28], [-8.84, -8.0, 29.29], [-8.65, -7.88, 26.3], [-8.85, -4.79, 26.3], [-8.68, -4.66, 23.3], [-8.82, -7.97, 23.34], [-8.71, -8.01, 20.38], [-8.95, -5.05, 19.73], [-5.91, -3.04, 29.28], [-6.09, -6.38, 29.29], [-5.89, -6.27, 26.3], [-6.1, -3.18, 26.3], [-5.9, -3.07, 23.37], [-6.07, -6.38, 23.27], [-5.92, -6.18, 20.16], [-6.16, -3.15, 20.45], [-3.16, -1.43, 29.28], [-3.33, -4.77, 29.29], [-3.14, -4.65, 26.3], [-3.34, -1.56, 26.3], [-3.18, -1.43, 23.31], [-3.31, -4.76, 23.3], [-3.17, -4.75, 20.31], [-3.4, -1.69, 20.2], [-5.91, -9.49, 29.28], [-11.59, -3.16, 29.29], [-11.4, -3.04, 26.3], [-6.1, -9.63, 26.3], [-5.92, -9.51, 23.37], [-11.58, -3.17, 23.35], [-11.4, -3.06, 20.34], [-6.15, -9.61, 20.45], [-14.17, -7.88, 29.28], [-8.84, -1.55, 29.29], [-8.65, -1.43, 26.3], [-14.36, -8.01, 26.3], [-14.19, -7.88, 23.37], [-8.82, -1.53, 23.38], [-8.7, -1.55, 20.46], [-14.41, -8.13, 20.32]], "relaxed_positions_A": [[-9.18, -1.12, 6.55], [-11.02, -4.2, 6.59], [-9.19, -7.53, 7.05], [-11.02, -0.44, 8.46], [-9.19, -3.22, 8.52], [-11.02, -5.98, 8.58], [-11.02, -8.56, 9.96], [-11.02, -2.24, 10.44], [-9.18, -5.3, 10.49], [-9.17, -7.72, 13.37], [-9.23, -1.15, 13.32], [-11.04, -4.45, 13.83], [-11.08, -7.0, 15.22], [-13.16, -9.78, 15.31], [-9.24, -2.89, 15.34], [-9.18, -5.45, 16.76], [-11.04, -8.85, 17.1], [-11.03, -2.2, 17.29], [-5.51, -1.12, 6.55], [-7.35, -4.2, 6.59], [-5.52, -7.53, 7.05], [-7.35, -0.44, 8.46], [-5.52, -3.22, 8.52], [-7.35, -5.98, 8.58], [-7.35, -8.56, 9.96], [-7.35, -2.24, 10.44], [-5.51, -5.3, 10.49], [-5.51, -7.73, 13.31], [-5.52, -1.05, 13.53], [-7.36, -4.44, 13.88], [-7.3, -7.01, 15.25], [-8.94, -9.82, 15.31], [-5.51, -2.91, 15.39], [-5.51, -5.48, 16.84], [-7.33, -8.75, 17.28], [-7.4, -2.18, 17.26], [-1.84, -1.12, 6.55], [-3.68, -4.2, 6.59], [-12.86, -7.53, 7.05], [-3.68, -0.44, 8.46], [-1.84, -3.22, 8.52], [-3.68, -5.98, 8.58], [-14.69, -8.56, 9.96], [-3.68, -2.24, 10.44], [-12.86, -5.3, 10.49], [-12.91, -7.74, 13.33], [-1.8, -1.14, 13.34], [-3.7, -4.45, 13.88], [-14.74, -7.01, 15.26], [-5.48, -9.79, 15.32], [-1.79, -2.9, 15.35], [-12.86, -5.46, 16.8], [-14.74, -8.74, 17.31], [-3.64, -2.19, 17.26], [-11.45, -6.34, 29.36], [-11.63, -9.69, 29.36], [-11.44, -9.57, 26.37], [-11.64, -6.48, 26.37], [-11.53, -6.41, 23.36], [-11.55, -9.65, 23.42], [-11.52, -9.64, 20.47], [-11.58, -6.42, 20.37], [-8.7, -4.73, 29.36], [-8.88, -8.07, 29.36], [-8.69, -7.96, 26.37], [-8.89, -4.87, 26.37], [-8.79, -4.79, 23.26], [-8.79, -8.02, 23.42], [-8.79, -8.03, 20.5], [-8.81, -4.87, 20.12], [-5.95, -3.12, 29.36], [-6.13, -6.46, 29.36], [-5.93, -6.34, 26.37], [-6.14, -3.25, 26.37], [-6.03, -3.19, 23.43], [-6.04, -6.41, 23.31], [-5.98, -6.37, 20.22], [-6.05, -3.18, 20.52], [-3.19, -1.5, 29.36], [-3.37, -4.85, 29.36], [-3.18, -4.73, 26.37], [-3.38, -1.64, 26.37], [-3.27, -1.55, 23.44], [-3.28, -4.8, 23.34], [-3.26, -4.78, 20.36], [-3.28, -1.58, 20.47], [-5.95, -9.57, 29.36], [-11.63, -3.23, 29.36], [-11.44, -3.12, 26.37], [-6.14, -9.7, 26.37], [-6.02, -9.63, 23.44], [-11.55, -3.19, 23.44], [-11.51, -3.17, 20.5], [-6.05, -9.62, 20.54], [-14.21, -7.95, 29.36], [-8.88, -1.62, 29.36], [-8.69, -1.51, 26.37], [-14.39, -8.09, 26.37], [-14.29, -8.0, 23.45], [-8.79, -1.58, 23.41], [-8.78, -1.57, 20.48], [-14.31, -8.05, 20.5]], "largest_force_eV_per_A": 0.052}, "notes_on_the_results": {"warnings": ["In the joined cell, through much of the slab of Sn, some distances between neighbours have changed by about 0.4 Å beyond any strain, so it may no longer have the structure that is named."]}, "run_times": ["structure search with the learned potential PET-MAD and D3 (102 atoms): 128 s on 16 vCPUs (AMD EPYC).", "r²SCAN+rVV10 relaxation of a slab in our DFT code, 3 runs (48 to 102 atoms): 69 to 547 s each on 16 vCPUs (AMD EPYC, Intel Xeon).", "r²SCAN+rVV10 single point of a slab in our DFT code, 3 runs (48 to 102 atoms): 56 to 318 s each on 16 vCPUs (AMD EPYC, Intel Xeon)."]}